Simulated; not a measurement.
{"formula": "Hf3BSe3", "space_group": "P2_1/m", "property": "electric field gradients and quadrupole couplings", "method": {"name": "r²SCAN", "program": "dft", "known_error": "In our tests on 74 crystals, 83 quadrupole couplings of various elements lay typically 10% from the measured ones, and within 25% four times in five, though small ones can be far off."}, "notes": ["The gradients are for atoms at rest. Vzz is the tensor's principal value of largest size. A coupling is the size of eQVzz/h, for the isotope's tabulated quadrupole moment Q (Stone, IAEA, INDC(NDS)-0833, 2021). A site's number counts its element's sites in the structure's order.", "Spin–orbit coupling is left out, which can move the gradients at and beside Hf. In our tests it moved some heavy elements' by next to nothing, and Bi's in Bi₂Se₃ by over half."], "caution": "Some of these results are doubtful; see the notes after them.", "values": {"sites": {"Hf1": {"Vzz_1e21_V_per_m2": -6.94, "asymmetry": 0.04, "isotope": "177Hf", "quadrupole_coupling_size_MHz": 565, "highest_NQR_line_MHz": 121}, "Hf2": {"Vzz_1e21_V_per_m2": 8.31, "asymmetry": 0.91, "isotope": "177Hf", "quadrupole_coupling_size_MHz": 677, "highest_NQR_line_MHz": 132}, "Hf3": {"Vzz_1e21_V_per_m2": -9.67, "asymmetry": 0.45, "isotope": "177Hf", "quadrupole_coupling_size_MHz": 788, "highest_NQR_line_MHz": 165}, "B": {"Vzz_1e21_V_per_m2": -0.08, "asymmetry": 0.2, "Vzz_axis": "towards a neighbouring Hf", "isotope": "11B", "quadrupole_coupling_size_MHz": 0.081, "highest_NQR_line_MHz": 0.041}, "Se1": {"Vzz_1e21_V_per_m2": 8.64, "asymmetry": 0.01}, "Se2": {"Vzz_1e21_V_per_m2": -8.73, "asymmetry": 0.46}, "Se3": {"Vzz_1e21_V_per_m2": -0.91, "asymmetry": 0.28}}}, "structure": {"cell": {"a": 7.498, "b": 3.61, "c": 10.407, "beta": 90.61}, "sites": [["Hf", "2e", 0.1007, 0.25, 0.389], ["Hf", "2e", 0.121, 0.25, 0.849], ["Hf", "2e", 0.6707, 0.25, 0.3775], ["B", "2e", 0.1196, 0.25, 0.6223], ["Se", "2e", 0.1369, 0.25, 0.1255], ["Se", "2e", 0.6195, 0.25, 0.6315], ["Se", "2e", 0.6257, 0.25, 0.1259]], "relaxed_in": "r²SCAN", "starting_structure": "a calculated one from the Alexandria database"}, "ground_state": {"method": "r²SCAN", "program": "dft", "energy_above_hull_meV_per_atom": 3, "magnetic_order": "none"}, "notes_on_the_results": {"notes": ["At B, a coarser mesh of k-points changes the gradient by 12%.", "By Löwdin's projections, B's p orbital along the axis of Vzz holds 0.98 electrons, and the two across it 0.96 each on average. These counts move charge from anions to cations, so they compare only between sites with like neighbours, and to about 0.03 electron. In our tests an imbalance of under 0.2 electron followed the gradient poorly.", "At Hf1, Hf2, Hf3, Se1, Se2 and Se3, a coarser mesh of k-points may change the gradient by up to a quarter, or by 0.04 × 10²¹ V/m² where it is small.", "Where the asymmetry is near 1, Vzz's sign and axis say little."]}, "run_times": {"this_property": ["r²SCAN single point with electric field gradients, 2 runs (14 atoms): 41 s (330 k-points) and 63 s (648 k-points) on 16 vCPUs (Intel Xeon).", "r²SCAN single point (14 atoms, 330 k-points): 51 s on 16 vCPUs (Intel Xeon).", "Together these used 41 vCPU-minutes."]}}